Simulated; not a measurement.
{"formula": "Tl5AsSe4Br2", "space_group": "Amm2", "property": "electric field gradients and quadrupole couplings", "method": {"name": "r²SCAN+rVV10", "program": "dft", "known_error": "In our tests on 74 crystals, 83 quadrupole couplings of various elements lay typically 10% from the measured ones, and within 25% four times in five, though small ones can be far off."}, "notes": ["The gradients are for atoms at rest. Vzz is the tensor's principal value of largest size. A coupling is the size of eQVzz/h, for the isotope's tabulated quadrupole moment Q (Stone, IAEA, INDC(NDS)-0833, 2021). A site's number counts its element's sites in the structure's order.", "Spin–orbit coupling is left out, which can move the gradients at and beside Tl. In our tests it moved some heavy elements' by next to nothing, and Bi's in Bi₂Se₃ by over half.", "We haven't compared a gradient at Tl1 and Tl2 with measurement, so the known error doesn't cover it.", "The remaining notes are on the crystal's structure and ground state.", "Without spin–orbit coupling, a narrow gap in r²SCAN+rVV10 of a compound of Sb, Te, Hg or Tl can be too wide as well as too narrow."], "caution": "The crystal's structure or ground state is in some doubt; see the notes after the results.", "values": {"sites": {"Tl1": {"Vzz_1e21_V_per_m2": -6.08, "asymmetry": 0.15}, "Tl2": {"Vzz_1e21_V_per_m2": -5.62, "asymmetry": 0.41}, "As": {"Vzz_1e21_V_per_m2": 2.13, "asymmetry": 0.71, "isotope": "75As", "quadrupole_coupling_size_MHz": 16.0, "highest_NQR_line_MHz": 8.64}, "Se1": {"Vzz_1e21_V_per_m2": 45.9, "asymmetry": 0.14}, "Se2": {"Vzz_1e21_V_per_m2": 46.5, "asymmetry": 0.07}, "Br": {"Vzz_1e21_V_per_m2": -7.36, "asymmetry": 0.11, "Vzz_axis": "at 83° to its shortest bond (to Tl)", "isotope": "79Br", "quadrupole_coupling_size_MHz": 55.0, "highest_NQR_line_MHz": 27.5}}}, "structure": {"cell": {"a": 9.956, "b": 9.83, "c": 7.897}, "sites": [["Tl", "2a", 0, 0, 0], ["Tl", "8f", 0.257, 0.1827, 0.4152], ["As", "2b", 0.5, 0, 0.8598], ["Se", "4c", 0.3059, 0, 0.0289], ["Se", "4e", 0.5, 0.1961, 0.6965], ["Br", "4d", 0, 0.1994, 0.692]], "relaxed_in": "r²SCAN+rVV10", "starting_structure": "a calculated one from the Alexandria database"}, "ground_state": {"method": "r²SCAN+rVV10", "program": "dft", "energy_above_hull_meV_per_atom": 44, "magnetic_order": "none"}, "notes_on_the_results": {"notes": ["Among the atoms of Br, Vzz lies along 2 different directions.", "By Löwdin's projections, Br's p orbital along the axis of Vzz holds 1.84 electrons, and the two across it 1.76 each on average. These counts move charge from anions to cations, so they compare only between sites with like neighbours, and to about 0.03 electron. In our tests an imbalance of under 0.2 electron followed the gradient poorly.", "The remaining notes are on the crystal's structure and ground state.", "The crystal's relaxation moved far from the starting structure."]}, "run_times": {"this_property": ["r²SCAN+rVV10 single point with electric field gradients (12 atoms, 108 k-points): 63 s on 4 vCPUs (Intel Xeon).", "r²SCAN+rVV10 single point (12 atoms, 108 k-points): 1.9 min on 4 vCPUs (Intel Xeon).", "Together these used 12 vCPU-minutes."]}}